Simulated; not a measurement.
{"formula": "Ce2GeAt2", "space_group": "P-3m1", "property": "electric field gradients and quadrupole couplings", "method": {"name": "r²SCAN+rVV10", "program": "dft", "known_error": "In our tests on 74 crystals, none a known magnet or with a U, 83 quadrupole couplings lay typically 10% from the measured ones, but small ones can be far off, and in four salts with nearly degenerate d orbitals Fe's Mössbauer splittings were mostly 1.6 to 3 times too large."}, "notes": ["The gradients are for atoms at rest. Vzz is the tensor's principal value of largest size. A coupling is the size of eQVzz/h, for the isotope's tabulated quadrupole moment Q (Stone, IAEA, INDC(NDS)-0833, 2021).", "Spin–orbit coupling is left out, which can move the gradients at and beside Ce and At. In our tests it moved some heavy elements' by next to nothing, and Bi's in Bi₂Se₃ by over half.", "We haven't compared a gradient at At with measurement, so the known error doesn't cover it.", "The gradients are those of the magnetic state, whose order, uneven filling of the orbitals or slight distortion can give a site a gradient or an asymmetry that the structure's symmetry forbids. Where it makes a site's atoms differ, the largest is given. An NQR line leaves out the hyperfine field of that order, which would split it.", "The remaining notes are on the crystal's structure and ground state.", "One compound that might be among its lowest competing phases, Ce₆Ge₃At₅ (structure by analogy, space group C2/m, with 14 atoms in its primitive cell), went uncalculated, so the energy above the hull may be too low.", "Nearly all the compounds of At from which the hull is built are copies of like elements' compounds, so a missing competing phase is likelier than usual.", "r²SCAN leaves the 4f electron of trivalent Ce at the Fermi level, which can make an insulator a metal. A partly filled 4f shell has several states in r²SCAN, and a calculation can end in one that is up to 0.1 eV per atom above the lowest. Spin–orbit coupling, left out unless a result names it, is strong in At. In our r²SCAN tests it raised four astatides' formation energies by 0.2 eV per At atom, lowered KAtF₄'s by as much, and narrowed the astatides' gaps by up to 0.9 eV.", "Beside the open 4f shell of trivalent Ce, Eu or Yb, the gap in r²SCAN+rVV10 usually opens at the 4f levels, and was 4 to 8 times too narrow in our tests on five oxides.", "r²SCAN+rVV10 can choose the wrong magnetic order, or give one to a crystal that really has none."], "caution": "Some of these results are doubtful; see the notes after them.", "values": {"sites": {"Ce": {"Vzz_1e21_V_per_m2": null}, "Ge": {"Vzz_1e21_V_per_m2": 0.37, "asymmetry": 0.34, "Vzz_axis": "at 54° to its shortest bond (to Ce)", "isotope": "73Ge", "quadrupole_coupling_size_MHz": 1.75, "highest_NQR_line_MHz": 0.289}, "At": {"Vzz_1e21_V_per_m2": 6.51, "asymmetry": 0.01}}}, "structure": {"cell": {"a": 4.435, "c": 11.096}, "sites": [["Ce", "2d", "1/3", "2/3", 0.1481], ["Ge", "1a", 0, 0, 0], ["At", "2d", "1/3", "2/3", 0.6565]], "relaxed_in": "r²SCAN+rVV10", "starting_structure": "a guess, made by putting other elements into another crystal's structure, with its cell estimated from like compounds, by learned potentials and a fit to DFT's volumes"}, "ground_state": {"method": "r²SCAN+rVV10", "program": "dft", "energy_above_hull_meV_per_atom": 0, "magnetic_order": "antiferromagnetic", "kind_of_order_is_decided_in_this_method": false}, "notes_on_the_results": {"notes": ["In 10²¹ V/m², Vzz comes out as −0.21 (asymmetry 0.89) at Ce. That isn't given as a value, since the f shell may be partly filled, and this calculation can't be relied on for which of its orbitals are filled.", "By Löwdin's projections, Ge's p orbital along the axis of Vzz holds 1.14 electrons, and the two across it 1.11 each on average. These counts move charge from anions to cations, so they compare only between sites with like neighbours, and to about 0.03 electron. In our tests an imbalance of under 0.2 electron followed the gradient poorly.", "Where the asymmetry is near 1, Vzz's sign and axis say little.", "The remaining notes are on the crystal's structure and ground state.", "The magnetic order is undecided, since the states that were compared may fill their orbitals differently."]}, "run_times": {"this_property": ["r²SCAN+rVV10 single point with electric field gradients (10 atoms, 144 k-points, spin-polarised): 1.9 min on 16 vCPUs (Intel Xeon).", "r²SCAN+rVV10 single point (10 atoms, 144 k-points, spin-polarised): 2.5 min on 16 vCPUs (Intel Xeon).", "Together these used 69 vCPU-minutes."]}}